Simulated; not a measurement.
{"formula": "LaAgI4", "space_group": "C2/m", "property": "refractive index and optical absorption", "method": {"name": "r²SCAN+rVV10 by independent particles, moved to HSE06's gap, without excitons, local fields, phonons or spin–orbit coupling", "program": "dft", "known_error": "In our tests on 54 crystals with direct gaps over 1.2 eV, it missed the refractive index measured below the gap by 3% on average, while Abbe numbers were about a quarter too high, and absorption near the edge was often only half the measured."}, "notes": ["Local fields would lower the index and the absorption most for light polarised perpendicular to its layers. In our tests on four layered semiconductors, that index less the one within the layers was 0.2 to 0.6 too high, so a large birefringence may be half the real one, and a small one many times too small or of the wrong sign. If p, d or f levels of I form a band edge, spin–orbit coupling mixes them, which can brighten a weak or forbidden transition, though not one that parity forbids, and can shrink the spread between polarisations. r²SCAN+rVV10 misplaces the f levels of La, so the transitions from or to them are unreliable.", "The onsets share the error of HSE06's gap. In our tests on 80 compounds of Cu or Ag, HSE06 missed the measured gap by 0.35 eV on average, and was usually too narrow.", "Coordinates of k are in the reciprocal axes of the conventional cell.", "The remaining notes are on the crystal's structure and ground state.", "r²SCAN+rVV10 puts Cu's and Ag's filled d levels too high, so such a compound's gap is typically 1 to 2 eV too narrow, and can close."], "caution": "Some of these results are doubtful; see the notes after them.", "values": {"refractive_index_at_long_wavelengths": 2.17, "electronic_permittivity": 4.7, "refractive_index_at_589_nm": 2.28, "refractive_index_at_589_nm_by_polarisation": {"at 5° from a": 2.23, "along b": 2.29, "nearly perpendicular to the ab plane": 2.32}, "birefringence_at_long_wavelengths": 0.061, "birefringence_at_589_nm": 0.085, "abbe_number": null, "onset_of_direct_absorption_at_1_per_μm_eV": 3.24, "onset_above_band_gap_eV": 0.72, "onset_of_direct_absorption_at_10_per_μm_eV": 3.66, "direct_absorption_at_589_nm_per_μm": 0, "efficiency_of_an_ideal_solar_cell_0.5_μm_thick_by_direct_absorption_percent": 2.6}, "structure": {"cell": {"a": 15.804, "b": 4.507, "c": 7.439, "beta": 116.34}, "sites": [["Ag", "2a", 0, 0, 0], ["La", "2d", 0, 0.5, 0.5], ["I", "4i", 0.1353, 0, 0.469], ["I", "4i", 0.3777, 0, 0.0344]], "relaxed_in": "r²SCAN+rVV10", "starting_structure": "a calculated one from the Alexandria database"}, "ground_state": {"method": "r²SCAN+rVV10", "program": "dft", "energy_above_hull_meV_per_atom": 70, "magnetic_order": "none"}, "notes_on_the_results": {"notes": ["Every transition is moved up by 0.54 eV, which makes the least direct gap 2.53 eV, as in HSE06. That is also its band gap, to within 0.02 eV.", "The transition across r²SCAN+rVV10's least direct gap, at the zone-boundary point k = (1, 0, −0.5), is forbidden or nearly so: its Kane energy 2|p|²/m is under 0.01 eV. The first transition at that point whose mean Kane energy is 1 eV or more lies 1.77 eV higher.", "Direct absorption that is under 1 per μm, but can still matter in a thick piece, begins at the least direct gap of 2.53 eV.", "Some polarisation reaches 1 per μm at 3.20 eV, and at 3.29 eV all of them do, a spread of 0.09 eV. The first polarisation lies along b and the last at 12° from a, 90° apart.", "Up to 10 eV, the mean ε₂, smoothed by 0.1 eV, has peaks of 4.9 at 4.8 eV and 9.5 at 6.8 eV.", "The mean index rises by 0.0956 from 656 to 486 nm, for an Abbe number of 13.4, which doesn't count, since the crystal absorbs at or near those wavelengths.", "Sunlight (AM1.5G) offers 6.0 mA/cm² above the band gap of 2.52 eV, of which a film 500 nm thick on a mirror, with no reflection at its front, absorbs 1.3. With only the radiative loss of a perfect absorber with that gap, a film's efficiency would be 2.6%.", "Spin–orbit coupling, which is left out, narrows the least direct gap by 0.08 eV, and may move the onsets by as much."]}, "run_times": {"this_property": ["HSE06 single point with band energies (6 atoms, 45 k-points, bands at 8 k-points): 26 s on 16 vCPUs (Intel Xeon).", "r²SCAN+rVV10 single point with independent-particle optics (6 atoms, 64 k-points, 32-point k-mesh for the optics, 102 bands, k·p interpolation between the k-points): 87 s on 4 vCPUs (Intel Xeon).", "r²SCAN+rVV10 single point with independent-particle optics (6 atoms, 64 k-points, 1 k-point for the optics, 26 empty bands): 49 s on 4 vCPUs (Intel Xeon).", "Together these used 16 vCPU-minutes."]}}